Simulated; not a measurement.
{"formula": "Gd", "space_group": "P6_3/mmc", "property": "relaxed structure and ground state", "method": {"name": "AM05", "program": "VASP 6.6.1", "in_general": "The crystal is relaxed with density functional theory in VASP, a plane-wave PAW code, using AM05, a GGA functional, with spin. DFT starts from a learned potential's guess (PET-MAD or PET-OMat) where that lies near the starting structure, and from the starting structure too where the guess goes far. A few collinear magnetic orders are tried wherever a moment survives, and the relaxation keeps the starting symmetry unless such an order lowers it. All this is at 0 K, for perfectly ordered crystals, without zero-point energy, spin–orbit coupling, a Hubbard U or long-range dispersion forces. VASP gives the energies, forces and stresses, and our own optimiser moves the atoms and the cell, with the stress corrected for the finite cutoff."}, "values": {"volume_Å3_per_atom": 31.19, "density_g_per_cm3": 8.37, "formation_energy_eV_per_atom": 0.0, "band_gap_eV": 0.0, "magnetic_order": "antiferromagnetic", "net_spin_moment_μB_per_formula_unit": 0.0, "largest_atomic_spin_moment_μB": 7.18}, "structure": {"cell": {"a": 3.562, "c": 5.677}, "sites": [["Gd", "2c", "1/3", "2/3", 0.25]], "relaxed_in": "AM05", "starting_structure": "a measured one from the Crystallography Open Database", "before_relaxation": {"space_group": "P6_3/mmc", "cell": {"a": 3.636, "c": 5.783}, "sites": [["Gd", "2c", "1/3", "2/3", 0.25]]}}, "measured": ["Measured at an unlisted temperature: a = 3.636 Å and c = 5.783 Å (Spedding et al., Acta Crystallographica, 1956; COD 9010991). The relaxed volume is 5.8% smaller."], "notes_on_the_results": {"notes": ["Relaxed Gd: space group P6_3/mmc, 2 atoms in the primitive cell, 31.19 Å³ per atom, 8.37 g/cm³", "Neighbours: Gd has 12 Gd (6 at 3.51 and 6 at 3.56 Å) [anticuboctahedron].", "Formation energy: 0.000 eV per atom, from hcp Gd (space group P6_3/mmc, antiferromagnetic in AM05, unlike the real metal).", "Magnetism: antiferromagnetic, with no net moment. Spins are opposed in all of the Gd–Gd pairs at 3.51 Å and in none at 3.56 Å. The spins form alternating (001) layers, 2.8 Å apart. The moments within atomic spheres, whose radii are about 0.4 of each atom's shortest bond and so grow with it, are Gd ±7.18 μB.", "This is the lowest state found from seven collinear starts. On the structure relaxed from parallel spins, rougher runs with fewer k-points give the states these energies in meV per Gd, by the share of Gd–Gd pairs that are opposed: this order (all at 3.53 Å, none at 3.59 Å and all at 5.04 Å), −9.1; parallel, 0; 1/3 at 3.53 Å, 2/3 at 3.59 Å and all at 5.04 Å, +4.4; half at 3.53 Å, none at 3.59 Å and half at 5.04 Å, +7.0. With each relaxed and with the full k-points, this state lies 11.2 meV per Gd below parallel spins. The list leaves out further states, from +7.1 up.", "Band gap (AM05): none, so it is a metal. The density of states at the Fermi level, averaged over about 0.1 eV, is 1.48 per eV per atom."]}, "run_times": {"this_calculation": ["VASP, AM05 single point, 12 runs (spin-polarised, light settings): from 12 s (2 atoms, 100 k-points) to 4.3 min (8 atoms, 252 k-points) on 16 vCPUs, summing to 14 min.", "The learned potential PET-OMat, finite-difference Hessian to precondition DFT's relaxation, 4 runs (2 atoms): 8 to 12 s each on 4 vCPUs (AMD EPYC), summing to 41 s.", "VASP, AM05 relaxation, 4 runs (2 atoms, spin-polarised): from 71 s (847 k-points, 3 steps) to 3.7 min (2,250 k-points, 3 steps) on 16 vCPUs, summing to 10 min.", "VASP, AM05 single point with band energies (2 atoms, 2,250 k-points, bands at 174 k-points, spin-polarised): 1.9 min on 16 vCPUs (AMD EPYC).", "Together these used 6.9 vCPU-hours."]}}